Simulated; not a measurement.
{"formula": "TlAgB2Cl8", "space_group": "R-3", "property": "refractive index and optical absorption", "method": {"name": "r²SCAN with spin–orbit coupling, by independent particles, with the shift that would give HSE06's gap without the coupling, and without excitons, local fields or phonons", "program": "dft", "known_error": "In our tests it missed 15 measured gaps of compounds of Tl, Pb or Bi by 0.4 eV on average, mostly too low, and eight refractive indices were 4% too high."}, "notes": ["Each transition is smeared by 0.1 eV, which limits how well an onset is placed.", "In our tests on five halides of Tl or Pb, HSE06's gap with the coupling was 0.4 to 1.0 eV narrower than the measured one.", "The remaining notes are on the crystal's structure and ground state.", "r²SCAN+rVV10 puts Cu's and Ag's filled d levels too high, so such a compound's gap is typically 1 to 2 eV too narrow, and can close.", "With spin–orbit coupling a gap in r²SCAN+rVV10 is usually too narrow, so it needn't be nearer the real one than the gap without."], "values": {"refractive_index_at_long_wavelengths": 1.86, "electronic_permittivity": 3.46, "refractive_index_at_589_nm": 1.89, "birefringence_at_long_wavelengths": 0.003, "birefringence_at_589_nm": 0.003, "abbe_number": 39, "onset_of_direct_absorption_at_1_per_μm_eV": 5.45, "onset_above_band_gap_eV": 0.2, "onset_of_direct_absorption_at_10_per_μm_eV": 5.65, "direct_absorption_at_589_nm_per_μm": 0, "efficiency_of_an_ideal_solar_cell_0.5_μm_thick_by_direct_absorption_percent": 0.0}, "structure": {"cell": {"a": 5.979, "c": 26.042}, "sites": [["Tl", "3a", 0, 0, 0], ["Ag", "3b", 0, 0, 0.5], ["B", "6c", 0, 0, 0.2527], ["Cl", "6c", 0, 0, 0.3237], ["Cl", "18f", 0.0233, 0.3056, 0.7708]], "relaxed_in": "r²SCAN+rVV10", "starting_structure": "a calculated one from the Alexandria database"}, "ground_state": {"method": "r²SCAN+rVV10", "program": "dft", "energy_above_hull_meV_per_atom": 4, "magnetic_order": "none"}, "notes_on_the_results": {"notes": ["Every transition is moved up by 0.99 eV, which without the coupling would make the least direct gap 5.78 eV, as in HSE06. The coupling narrows r²SCAN's least direct gap by 0.33 eV, to 4.46 eV, which the shift makes 5.45 eV. It narrows r²SCAN's band gap by 0.32 eV, and the same change turns the 5.57 eV in HSE06 into 5.25 eV.", "Up to 12 eV, the mean ε₂, smoothed by 0.1 eV, has 5 peaks, of which the lowest in energy and the most prominent are 0.71 at 5.7 eV, 2.9 at 6.9 eV, 4.4 at 7.8 eV and 4.0 at 9.5 eV.", "Without the coupling, by the same functional and shift, absorption would reach 1 per μm at 5.84 eV, which is 0.27 eV above its band gap of 5.57 eV; the index at 589 nm would be 1.88; the Abbe number would be 41.1; a film's efficiency would be 0.0%."]}, "run_times": {"this_property": ["r²SCAN single point, 2 runs (12 atoms): 7 s (32 k-points) and 22 s (196 k-points) on 4 vCPUs (Intel Xeon).", "r²SCAN single point with band energies, 3 runs (12 atoms, 32 k-points): from 14 s (bands at 15 k-points) to 17 s (bands at 34 k-points) on 4 vCPUs (Intel Xeon), summing to 46 s.", "HSE06 single point with band energies (12 atoms, 25 k-points, bands at 4 k-points): 11 s on 16 vCPUs (Intel Xeon).", "r²SCAN+SOC single point with band energies (12 atoms, 32 k-points, with a search for the band edges over many further k-points): 6 s on 16 vCPUs (Intel Xeon).", "r²SCAN+SOC single point with independent-particle optics (12 atoms, 81 k-points, 2,187-point k-mesh for the optics, 196 bands): 7.7 min on 16 vCPUs (Intel Xeon).", "r²SCAN single point with independent-particle optics (12 atoms, 81 k-points, 2,187-point k-mesh for the optics, 98 bands): 44 s on 16 vCPUs (Intel Xeon).", "r²SCAN single point with independent-particle optics (12 atoms, 81 k-points, 98 bands, k·p interpolation between the k-points): 35 s on 4 vCPUs (Intel Xeon).", "Together these used 2.4 vCPU-hours."]}}